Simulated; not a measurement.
{"formula": "InF3", "space_group": "R-3c", "property": "point defect", "of": {"defect": "Hf on In's site"}, "method": {"name": "HSE06 supercell at one k-point, with the atoms held where r²SCAN left them after a search in PBEsol, and corrected for its size", "program": "VASP 6.6.1, with our DFT code for the band gap and the permittivities, and pydefect 0.10.1 for the correction"}, "notes": ["Charges from +1 to −1 were calculated, in a supercell of 64 atoms whose images lie 10.6 Å apart. There, at one mean-value k-point, away from Γ, VASP relaxed nine defect structures with PBEsol, and then, with r²SCAN, the best at each charge that the defect held. A relaxation stops, often at its first step in the second functional, once it is predicted to gain under 4 meV more in the first or 8 meV in the second, and that gain is counted. One that runs out of steps may have up to 50 meV left. The size correction (after Kumagai and Oba) uses a static permittivity of 5.8 to 6.5 by axis.", "Only the nearest neighbours are listed, so longer bonds may be left out.", "The remaining notes are on the crystal's structure and ground state.", "The gap of a halide in r²SCAN is typically 25 to 35% too narrow, by our tests."], "caution": "Some of these results are doubtful; see the notes after them.", "structure": {"cell": {"a": 5.294, "c": 14.604}, "sites": [["In", "6b", 0, 0, 0], ["F", "18e", 0.3667, 0, 0.25]], "relaxed_in": "r²SCAN", "starting_structure": "a measured one from the Crystallography Open Database"}, "values": {"host_band_gap_eV": 6.45, "stable_charges": [1, 0], "further_charges_may_be_stable": true, "transition_levels": [{"charges": "+1/0", "above_valence_band_eV": null, "below_conduction_band_eV": null}]}, "ground_state": {"method": "r²SCAN", "program": "our DFT code", "energy_above_hull_meV_per_atom": 0, "magnetic_order": "none"}, "notes_on_the_results": {"notes": ["VASP then ran HSE06 on two of the defect's structures and on the perfect cell, with the atoms held. Those are the states that were stable in r²SCAN or might become so, with any other spin that lay lowest in PBEsol but that neither of the two could hold, and the hybrid hasn't tested any other charge. The valence-band top is the perfect cell's highest level, moved by r²SCAN's step from its k-point to the true top, and the gap of 6.5 eV is HSE06's by our DFT code.", "As the Fermi level rises through the gap, the defect's charge goes from +1 to 0. (+1/0) isn't settled: at a charge of 0, the study in r²SCAN, with self-interaction taken out, traps its electron, and the hybrid binds it less than that study does, and by under 0.6 eV if at all, on a structure from that study. It isn't known whether the defect can turn negative.", "Counting from the valence-band top, the study from r²SCAN's energies, in the same gap, has (+1/0) at 6.14 eV. That study's energy at a charge of 0 isn't plain r²SCAN's, whose self-interaction tends to spread a carrier. The trapped electron's energy is taken from its orbital, as calculated in the same structure without that carrier. Not all of that study's levels are settled.", "At a charge of +1, it has 6 F at 2.00 Å, where In had 6 F at 2.08 Å.", "With self-interaction taken out, the study in r²SCAN traps an electron 0.32 eV from the conduction-band bottom, at a charge of 0. Methods can differ by half an eV or more on such a carrier, even on one structure.", "Where Hf has a partly filled d or f shell, its levels are less sure, since its structures and spins come from semilocal functionals, and a hybrid too can misplace such a shell. At a charge of −1 the extra electrons spread widely from each of the search's usual starting structures that settled in PBEsol, whose conduction band lies too low. So three distorted starting structures were relaxed again at a k-point where that band lies 0.56 eV higher. None gave a settled structure with those electrons localised in the gap. A DX centre isn't ruled out.", "These further numbers aren't settled. A state at a charge of 0 isn't counted, since a carrier is bound less than in r²SCAN with its self-interaction taken out. If it is counted, then by HSE06's own states, at +1 and 0, (+1/0) lies 0.64 eV inside the conduction band. The energy of so spread an electron depends on the cell. At its one k-point, the perfect crystal's lowest empty level lies 0.59 eV above the conduction-band bottom, and the electron gains up to 0.14 eV by exchange with itself.", "No starting structure put a second electron into the first one's distortion, so a state with two may lie lower than any here, which would deepen its level or add one.", "HSE06 often makes so wide a gap too narrow, by a few tenths of an eV or, in the widest, by over 2 eV, so levels may lie further from one edge or both than is given, and one just inside the true gap may be missed."], "on_the_method": {"known_error": "Twenty donors' levels were 0.13 eV from measured ones on average, but the eight deeper than 0.1 eV were 0.3 off and the worst 1.2."}}, "run_times": {"this_property": ["Our DFT code, r²SCAN single point (8 atoms, 108 k-points): 9 s on 4 vCPUs (Intel Xeon Platinum 8375C).", "Our DFT code, HSE06 single point with band energies (8 atoms, 50 k-points, bands at 2 k-points): 12 s on 16 vCPUs (AMD EPYC).", "Our DFT code, r²SCAN single point with band energies (8 atoms, 196 k-points, bands at 4 k-points): 7 s on 4 vCPUs (AMD EPYC).", "Our DFT code, r²SCAN DFPT Γ-point phonons, permittivity and Born charges with their ground state (8 atoms, 108 k-points, further k-points of its own for the field's response): 16 s on 16 vCPUs (AMD EPYC).", "pydefect, finite-size charge corrections, 12 runs: 2 to 4 s each on 4 vCPUs, summing to 36 s.", "Its runs, timed or not, include those on the perfect crystal, and the semilocal search for the defect's structures."]}}